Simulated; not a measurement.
{"conductor": "Ru (hcp)", "boundary": "(20-21)[1-210] symmetric tilt boundary", "disorientation_deg": 31, "series": ["The resistance of grain boundaries in Ru (hcp): symmetric tilt about [1-210]", "The resistance of grain boundaries in Ru (hcp): twins by 180° about the boundary's normal", "The resistance of the (20-21)[1-210] symmetric tilt boundary in hcp conductors"], "method": "Landauer transmission at zero bias between two semi-infinite perfect crystals, from plane-wave PAW DFT in our DFT code, in r²SCAN, PBEsol and LAK (the meta-GGA of Lebeda, Aschebrock and Kümmel), all on one structure. The junction's potential comes from a slab of 86 atoms, with about 15 Å or more of each crystal, k-points that span 38 Å or more, a Gaussian smearing of 0.1 eV and no search for lower electronic states. The program then solved that slab again with Fermi–Dirac occupations at 300 K, on k-points that it chose for an error of 1% in the resistance (183 inequivalent ones in r²SCAN, where the table of runs counts the first run's). Each crystal's potential comes from a bulk run of its own. The plane waves fade out smoothly around 450 eV in r²SCAN, 360 eV in PBEsol and 570 eV in LAK. The conductance per area, G, is averaged over the electrons' energies at 300 K, with the atoms at rest, and is summed over 743 inequivalent k-points in r²SCAN, which the program refined. With G₁ and G₂ the perfect crystals' ballistic conductances, the specific resistance is 1/G − (1/G₁ + 1/G₂)/2, a formula that takes the arriving electrons' directions to be randomised. 1 fΩ m² is 10⁻¹⁵ Ω m².", "structure_found_by": "The clean boundary is flat, ordered and at 0 K. 1,447 trials on interatomic potentials, ranked by the learned potential PET-MAD, proposed its forms. r²SCAN relaxed the best in a periodic bicrystal, whose boundaries are about 13 Å apart, and this is the lowest that ended soundly, or the simplest that ties with it. It was then set between two perfect crystals at r²SCAN's lattice, which were held at the offset of that bicrystal's grains, and r²SCAN relaxed the 19 Å between them again, in a slab with about 7 Å or more of each.", "tests": "On 15 ordered grain boundaries in 11 conductors, 25 Å of each crystal in the slab changed the resistance by at most 0.5%. Relaxing a region about 10 Å thicker around each of those boundaries changed its resistance by at most 2%. As a second code, SIESTA with TBtrans repeated 200 of our smaller ordered boundaries in PBEsol, on the same structures and by the same formula. Of those, 95 had a guest, and 183 were drawn at random. It gave no result on 2 more. Our DFT code's whole resistance differed from SIESTA's by a median 1.3%, and by at most 20%.", "lab_check": "This method missed its lab check. As a share of what measured polycrystals show for each boundary crossed, which is itself uncertain by up to twofold, the median resistance of clean coincidence boundaries was about 90% in Al, 20% in Cu and 20% in Ni. Against less certain measurements it was about 50% in Au and 80% in Mo. Aluminium's coherent twin resisted 9 times as much as in its one measurement, in each of two programs. Earlier studies by this method missed too, as real boundaries in bulk metals resisted more than the calculated ones.", "doubts": ["Some of these results are doubtful; see the notes after them."], "results": {"r²SCAN": {"specific_resistance_fOhm_m2": 0.468, "conductance_per_fOhm_m2": 0.8819, "perfect_crystal's_ballistic_conductance_per_fOhm_m2": 1.5, "percent_of_channels_reflected": 41.3, "program's_estimate_of_the_k_sum's_error_in_the_conductance_percent": 0.7}, "PBEsol": {"specific_resistance_fOhm_m2": 0.472, "conductance_per_fOhm_m2": 0.8764, "perfect_crystal's_ballistic_conductance_per_fOhm_m2": 1.5, "percent_of_channels_reflected": 41.4, "program's_estimate_of_the_k_sum's_error_in_the_conductance_percent": 0.6}, "LAK": {"specific_resistance_fOhm_m2": 0.468, "conductance_per_fOhm_m2": 0.8825, "perfect_crystal's_ballistic_conductance_per_fOhm_m2": 1.5, "percent_of_channels_reflected": 41.3, "program's_estimate_of_the_k_sum's_error_in_the_conductance_percent": 0.7}}, "range_across_methods_as_percent_of_their_mean": 0.9, "resistivity_that_one_such_boundary_across_a_line_every_10_nm_would_add_uOhm_cm": {"r²SCAN": 4.68, "PBEsol": 4.72, "LAK": 4.68}, "copper_calculated_likewise": {"boundary": "Σ5 (210)[001] symmetric tilt boundary", "specific_resistance_fOhm_m2": {"r²SCAN": 0.142, "PBEsol": 0.14, "LAK": 0.146}, "this_boundary's_over_that": {"r²SCAN": 3.3, "PBEsol": 3.4, "LAK": 3.2}}, "the_boundary": {"about": "In r²SCAN, for the clean boundary in the periodic bicrystal. A bond joins atoms within 3.24 Å. An atom is disturbed if its neighbours lie, as a root mean square, over a tenth of the shortest bond from their places in either grain.", "lattice_constants_A": [2.704, 2.704, 4.262], "energy_J_m2": 1.03, "excess_volume_A3_per_A2": 0.12, "repeat's_area_A2": 23.9, "the_boundary's_plane_is": "a mirror", "disturbed_atoms_per_nm2": 25.1, "net_bonds_missing_per_nm2": 12.5, "shortest_distances_A": {"bicrystal": {"Ru–Ru": 2.35}, "bulk": {"Ru–Ru": 2.64}}}, "its_electrons": {"method": "r²SCAN", "percent_reflected_at_0.15_eV_below_the_Fermi_level_at_it_and_0.15_eV_above": [43, 41, 40], "least_and_most_Bader_charge_e": {"between_the_crystals": {"Ru": [-0.01, 0.01]}, "in_the_lower_crystal": {"Ru": 0.0}}}, "structure": {"repeat_in_the_plane_A": [[2.7041, 0.0, 0.0], [-1.352, 8.8405, 0.0]], "lower_crystal": {"fills_the_heights_below_A": 2.88, "vectors_A": [[-2.7041, 0.0, 0.0], [-1.3521, -8.8405, 0.0], [0.0, -4.1101, 1.1291]], "atoms_A": [["Ru", -1.352, 9.454, 4.48], ["Ru", 0.0, 7.606, 5.797]]}, "atoms_between_A": [["Ru", 0.0, 4.723, 3.361], ["Ru", 1.352, 6.983, 3.538], ["Ru", 0.0, 0.612, 4.479], ["Ru", 1.352, 2.874, 4.667], ["Ru", 1.352, 5.344, 5.61], ["Ru", 0.0, 7.606, 5.802], ["Ru", 1.352, 1.227, 6.732], ["Ru", 0.0, 3.49, 6.924], ["Ru", 0.0, 5.977, 7.87], ["Ru", 1.352, 8.229, 8.052], ["Ru", 0.0, 1.846, 9.016], ["Ru", 1.352, 4.129, 9.149], ["Ru", 1.352, 6.595, 10.165], ["Ru", 1.352, -0.002, 10.332], ["Ru", 1.352, 2.489, 11.207], ["Ru", 0.0, 4.731, 11.361], ["Ru", 0.0, 0.619, 12.535], ["Ru", 0.0, 7.194, 12.535], ["Ru", 0.0, 4.731, 13.71], ["Ru", 1.352, 2.489, 13.864], ["Ru", 1.352, -0.002, 14.738], ["Ru", 1.352, 6.595, 14.906], ["Ru", 1.352, 4.129, 15.921], ["Ru", 0.0, 1.846, 16.054], ["Ru", 1.352, 8.229, 17.019], ["Ru", 0.0, 5.977, 17.201], ["Ru", 0.0, 3.49, 18.147], ["Ru", 1.352, 1.227, 18.339], ["Ru", 0.0, 7.606, 19.269], ["Ru", 1.352, 5.344, 19.46], ["Ru", 1.352, 2.874, 20.404], ["Ru", 0.0, 0.612, 20.592], ["Ru", 1.352, 6.983, 21.533], ["Ru", 0.0, 4.723, 21.71]], "upper_crystal": {"fills_the_heights_above_A": 22.19, "vectors_A": [[2.7041, 0.0, 0.0], [1.3521, 8.8405, 0.0], [0.0, 4.1101, 1.1291]], "atoms_A": [["Ru", 2.704, -0.614, 17.015], ["Ru", 1.352, 1.234, 18.333]]}}, "notes_on_the_results": {"doubts": ["In the transmission's longer slab r²SCAN leaves a force of 0.17 eV/Å on a relaxed atom."]}, "run_times": ["r²SCAN relaxation between two leads, in our DFT code (58 atoms): 13 s on one H200.", "r²SCAN transmission in our DFT code (86 atoms): 196 s on one H200.", "PBEsol transmission in our DFT code (86 atoms): 132 s on one H200.", "LAK transmission in our DFT code (86 atoms): 258 s on one H200."]}